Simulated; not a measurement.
{"formula": "Sn2P5O15", "space_group": "Pc", "property": "electric field gradients and quadrupole couplings", "method": {"name": "r²SCAN", "program": "dft", "known_error": "In our tests on 74 crystals, none a known magnet or with a U, 83 quadrupole couplings lay typically 10% from the measured ones, but small ones can be far off, and in four salts with nearly degenerate d orbitals Fe's Mössbauer splittings were mostly 1.6 to 3 times too large."}, "notes": ["The gradients are for atoms at rest. Vzz is the tensor's principal value of largest size. A coupling is the size of eQVzz/h, for the isotope's tabulated quadrupole moment Q (Stone, IAEA, INDC(NDS)-0833, 2021). A site's number counts its element's sites in the structure's order.", "Spin–orbit coupling is left out, which can move the gradients at and beside Sn. In our tests it moved some heavy elements' by next to nothing, and Bi's in Bi₂Se₃ by over half.", "The gradients are those of the magnetic state, whose order, uneven filling of the orbitals or slight distortion can give a site a gradient or an asymmetry that the structure's symmetry forbids. Where it makes a site's atoms differ, the largest is given. An NQR line leaves out the hyperfine field of that order, which would split it.", "The remaining notes are on the crystal's structure and ground state.", "r²SCAN can choose the wrong magnetic order, or give one to a crystal that really has none."], "caution": "The crystal's structure or ground state is in some doubt; see the notes after the results.", "values": {"sites": {"Sn1": {"Vzz_1e21_V_per_m2": -6.97, "asymmetry": 0.19}, "Sn2": {"Vzz_1e21_V_per_m2": -16.8, "asymmetry": 0.06}, "P1": {"Vzz_1e21_V_per_m2": -6.53, "asymmetry": 0.77}, "P2": {"Vzz_1e21_V_per_m2": -5.61, "asymmetry": 0.62}, "P3": {"Vzz_1e21_V_per_m2": -7.62, "asymmetry": 0.42}, "P4": {"Vzz_1e21_V_per_m2": -6.64, "asymmetry": 0.63}, "P5": {"Vzz_1e21_V_per_m2": -7.1, "asymmetry": 0.56}, "O1": {"Vzz_1e21_V_per_m2": 10.7, "asymmetry": 0.28, "Vzz_axis": "at 15° to its shortest bond (to P)", "isotope": "17O", "quadrupole_coupling_size_MHz": 6.6, "highest_NQR_line_MHz": 1.95}, "O2": {"Vzz_1e21_V_per_m2": 10.4, "asymmetry": 0.31, "Vzz_axis": "at 13° to its shortest bond (to P)", "isotope": "17O", "quadrupole_coupling_size_MHz": 6.45, "highest_NQR_line_MHz": 1.9}, "O3": {"Vzz_1e21_V_per_m2": 14.1, "asymmetry": 0.36, "Vzz_axis": "at 22° to its shortest bond (to P)", "isotope": "17O", "quadrupole_coupling_size_MHz": 8.75, "highest_NQR_line_MHz": 2.56}, "O4": {"Vzz_1e21_V_per_m2": 13.7, "asymmetry": 0.36, "Vzz_axis": "at 23° to its shortest bond (to P)", "isotope": "17O", "quadrupole_coupling_size_MHz": 8.46, "highest_NQR_line_MHz": 2.48}, "O5": {"Vzz_1e21_V_per_m2": 7.35, "asymmetry": 0.55, "Vzz_axis": "towards a neighbouring P", "isotope": "17O", "quadrupole_coupling_size_MHz": 4.55, "highest_NQR_line_MHz": 1.3}, "O6": {"Vzz_1e21_V_per_m2": 7.48, "asymmetry": 0.07, "Vzz_axis": "towards a neighbouring P", "isotope": "17O", "quadrupole_coupling_size_MHz": 4.63, "highest_NQR_line_MHz": 1.39}, "O7": {"Vzz_1e21_V_per_m2": 9.88, "asymmetry": 0.26, "Vzz_axis": "towards a neighbouring P", "isotope": "17O", "quadrupole_coupling_size_MHz": 6.11, "highest_NQR_line_MHz": 1.81}, "O8": {"Vzz_1e21_V_per_m2": 13.5, "asymmetry": 0.4, "Vzz_axis": "at 23° to its shortest bond (to P)", "isotope": "17O", "quadrupole_coupling_size_MHz": 8.34, "highest_NQR_line_MHz": 2.43}, "O9": {"Vzz_1e21_V_per_m2": 11.0, "asymmetry": 0.24, "Vzz_axis": "towards a neighbouring P", "isotope": "17O", "quadrupole_coupling_size_MHz": 6.8, "highest_NQR_line_MHz": 2.02}, "O10": {"Vzz_1e21_V_per_m2": 14.0, "asymmetry": 0.32, "Vzz_axis": "at 21° to its shortest bond (to P)", "isotope": "17O", "quadrupole_coupling_size_MHz": 8.68, "highest_NQR_line_MHz": 2.55}, "O11": {"Vzz_1e21_V_per_m2": 10.5, "asymmetry": 0.22, "Vzz_axis": "at 12° to its shortest bond (to P)", "isotope": "17O", "quadrupole_coupling_size_MHz": 6.53, "highest_NQR_line_MHz": 1.94}, "O12": {"Vzz_1e21_V_per_m2": 10.2, "asymmetry": 0.49, "Vzz_axis": "at 16° to its shortest bond (to P)", "isotope": "17O", "quadrupole_coupling_size_MHz": 6.32, "highest_NQR_line_MHz": 1.82}, "O13": {"Vzz_1e21_V_per_m2": 13.9, "asymmetry": 0.31, "Vzz_axis": "at 22° to its shortest bond (to P)", "isotope": "17O", "quadrupole_coupling_size_MHz": 8.6, "highest_NQR_line_MHz": 2.53}, "O14": {"Vzz_1e21_V_per_m2": 9.07, "asymmetry": 0.32, "Vzz_axis": "towards a neighbouring P", "isotope": "17O", "quadrupole_coupling_size_MHz": 5.62, "highest_NQR_line_MHz": 1.65}, "O15": {"Vzz_1e21_V_per_m2": 9.08, "asymmetry": 0.33, "Vzz_axis": "towards a neighbouring P", "isotope": "17O", "quadrupole_coupling_size_MHz": 5.62, "highest_NQR_line_MHz": 1.65}}}, "structure": {"cell": {"a": 5.369, "b": 9.286, "c": 13.532, "beta": 113.55}, "sites": [["Sn", "2a", 0, 0.2095, 0], ["Sn", "2a", 0.067, 0.2133, 0.3436], ["P", "2a", 0.0349, 0.4883, 0.174], ["P", "2a", 0.3449, 0.2993, 0.8379], ["P", "2a", 0.5424, 0.032, 0.7795], ["P", "2a", 0.6292, 0.0226, 0.5793], ["P", "2a", 0.7337, 0.3066, 0.5019], ["O", "2a", 0.1215, 0.4041, 0.0988], ["O", "2a", 0.1187, 0.3034, 0.8758], ["O", "2a", 0.2907, 0.4131, 0.7437], ["O", "2a", 0.3218, 0.1521, 0.7737], ["O", "2a", 0.3408, 0.0117, 0.5013], ["O", "2a", 0.4135, 0.1106, 0.2507], ["O", "2a", 0.4395, 0.3291, 0.4343], ["O", "2a", 0.6501, 0.0878, 0.6919], ["O", "2a", 0.6289, 0.3228, 0.9198], ["O", "2a", 0.7898, 0.1467, 0.5486], ["O", "2a", 0.7773, 0.048, 0.8871], ["O", "2a", 0.8025, 0.1109, 0.0991], ["O", "2a", 0.8039, 0.3989, 0.6094], ["O", "2a", 0.9371, 0.3354, 0.4555], ["O", "2a", 0.9355, 0.4106, 0.2471]], "relaxed_in": "r²SCAN", "starting_structure": "a calculated one from the Materials Project"}, "ground_state": {"method": "r²SCAN", "program": "dft", "energy_above_hull_meV_per_atom": 67, "magnetic_order": "antiferromagnetic"}, "notes_on_the_results": {"notes": ["By Löwdin's projections, O10's p orbital along the axis of Vzz holds 1.48 electrons, and the two across it 1.81 each on average; O13's p orbital along the axis of Vzz holds 1.47 electrons, and the two across it 1.81 each on average; O3's p orbital along the axis of Vzz holds 1.47 electrons, and the two across it 1.81 each on average. These counts move charge from anions to cations, so they compare only between sites with like neighbours, and to about 0.03 electron. In our tests such counts followed large changes of a gradient, but not always those of about 10%.", "The remaining notes are on the crystal's structure and ground state.", "Where a spin is spread over several atoms, as here, the gap in r²SCAN was typically about half of HSE06's in our tests.", "By the formula's charges, its Sn has a partly filled s shell, so in the real crystal those ions may split into two valences, and have no moments. In our tests the lowest forms of BaBiO₃, SrBiO₃ and BiO₂ had two Bi sites and no moments."]}, "run_times": {"this_property": ["r²SCAN single point with electric field gradients (44 atoms, 60 k-points, spin-polarised): 2.0 min on 16 vCPUs (AMD EPYC).", "r²SCAN single point (44 atoms, 60 k-points, spin-polarised): 2.9 min on 16 vCPUs (AMD EPYC).", "Together these used 78 vCPU-minutes."]}}